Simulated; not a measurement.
{"formula": "SrCa3Ge2", "space_group": "Pmc2_1", "property": "point defect", "of": {"defect": "interstitial H"}, "method": {"name": "DD-RSH-CAM supercell at one k-point, with the atoms held where r²SCAN left them after a search in PBEsol, and corrected for its size", "program": "VASP 6.6.1, with our DFT code for the band gap and the permittivities, our DFT code for the step to the valence-band top, and pydefect 0.10.1 for the correction", "known_error": "Hydrogen's levels were 0.13 eV from measured ones on average in eight semiconductors. Any check of this hybrid's levels against measurement, here or in the notes, used r²SCAN's step from the supercell's highest filled level to the valence-band top. None was repeated with the hybrid's own step, which is used here. That step is calculated in our DFT code, and is taken to be the same in VASP."}, "notes": ["Charges from +1 to −1 were calculated, in a supercell of 48 atoms whose images lie 12.0 Å apart. There, at one mean-value k-point, away from Γ, VASP relaxed 13 defect structures with PBEsol, and then, with r²SCAN, the best at each charge that the defect held. A relaxation stops, often at its first step in the second functional, once it is predicted to gain under 4 meV more in the first or 8 meV in the second, and that gain is counted. One that runs out of steps may have up to 50 meV left. The size correction (after Kumagai and Oba) uses a static permittivity of 23 to 26 by axis.", "Only its likeliest places were calculated, so a lower one may have been missed. Only the nearest neighbours are listed, so longer bonds may be left out."], "structure": {"cell": {"a": 4.894, "b": 9.051, "c": 7.909}, "sites": [["Sr", "2a", 0, 0.071, 0], ["Ca", "2a", 0, 0.33, 0.3693], ["Ca", "2b", 0.5, 0.1798, 0.6684], ["Ca", "2b", 0.5, 0.4262, 0.0429], ["Ge", "2a", 0, 0.3563, 0.7557], ["Ge", "2b", 0.5, 0.1489, 0.2795]], "relaxed_in": "r²SCAN", "starting_structure": "a calculated one from the Alexandria database"}, "values": {"host_band_gap_eV": 0.76, "stable_charges": [1, -1], "transition_levels": [{"charges": "+1/-1", "above_valence_band_eV": 0.25, "below_conduction_band_eV": 0.51}]}, "ground_state": {"method": "r²SCAN", "program": "our DFT code", "energy_above_hull_meV_per_atom": 6, "magnetic_order": "none"}, "notes_on_the_results": {"notes": ["VASP then ran DD-RSH-CAM on two of the defect's structures and on the perfect cell, with the atoms held. Those are the states that were stable in r²SCAN or might become so, and the hybrid hasn't tested any other charge. The valence-band top is the perfect cell's highest level, moved by DD-RSH-CAM's own step from its k-point to the true top, and the gap of 0.8 eV is DD-RSH-CAM's by our DFT code. The step from the perfect cell's highest filled level to the valence-band top is 0.12 eV, by two DD-RSH-CAM runs in our DFT code on r²SCAN's structures: the perfect supercell at its one k-point, and the crystal's own cell on a k-mesh. Having only one k-point shifts that level, usually downwards through the exact exchange, and counting the step from it cancels that error. DD-RSH-CAM's share of exact exchange falls from 100% at short range to 8% at long range, which is the inverse of the crystal's electronic permittivity, and is half way between at 0.4 Å.", "As the Fermi level rises through the gap, the defect's charge goes from +1 to −1. (+1/−1) lies 0.25 eV above the valence-band top and 0.51 eV below the conduction-band bottom. It takes more than one electron at once (negative U), and there the charge 0 lies 0.24 eV higher by a hydrogen-like estimate.", "Counting from the valence-band top, the study from r²SCAN's energies, in HSE06's gap of 0.8 eV, has (+1/−1) at 0.20 eV. That puts (+1/−1) 0.61 eV below HSE06's conduction-band bottom.", "At a charge of +1, it has 1 Ge at 1.66 Å. At a charge of −1, it has 2 Ca at 2.11 to 2.14 Å and 2 Sr at 2.43 Å.", "The remaining notes are on the crystal's structure and ground state.", "At its size, the gap in r²SCAN is typically 20 to 40% too narrow, by our tests, and can be under half the real one."]}, "run_times": {"this_property": ["Our DFT code, r²SCAN DFPT permittivity and Born charges with their ground state (12 atoms, 108 k-points, further k-points of its own for the field's response): 61 s on 16 vCPUs (AMD EPYC).", "Our DFT code, RPA@r²SCAN dielectric matrix at one q-point with its ground state (12 atoms, 2 k-points, 1,461 empty bands, 150 eV screening cutoff): 60 s on 16 vCPUs (Intel Xeon).", "Our DFT code, DD-RSH-CAM single point (12 atoms, 54 k-points): 2.1 min on 16 vCPUs (AMD EPYC).", "Our DFT code, DD-RSH-CAM's screened stand-in single point with band energies (12 atoms, 54 k-points, bands at 2 k-points): 2.1 min on 16 vCPUs (AMD EPYC).", "Our DFT code, r²SCAN single point (12 atoms, 45 k-points): 31 s on 4 vCPUs (Intel Xeon).", "Our DFT code, HSE06 single point with band energies (12 atoms, 54 k-points, bands at 2 k-points): 3.1 min on 16 vCPUs (AMD EPYC).", "Our DFT code, r²SCAN single point with band energies (12 atoms, 72 k-points, bands at 4 k-points): 28 s on 4 vCPUs (Intel Xeon).", "Our DFT code, r²SCAN DFPT Γ-point phonons, permittivity and Born charges with their ground state (12 atoms, 108 k-points, further k-points of its own for the field's response): 2.1 min on 16 vCPUs (AMD EPYC).", "pydefect, finite-size charge corrections, 15 runs: 1 to 3 s each on 4 vCPUs, summing to 29 s.", "Our DFT code, DD-RSH-CAM single point of the perfect supercell for the step to the valence-band top (48 atoms, 1 k-point): 29 s on 16 vCPUs (Intel Xeon).", "Our DFT code, DD-RSH-CAM single point with band edges for the step to the valence-band top (12 atoms, 60 k-points): 33 s on 16 vCPUs (Intel Xeon).", "Its runs, timed or not, include those on the perfect crystal, and the semilocal search for the defect's structures."]}}